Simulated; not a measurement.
{"formula": "TiNbAuZn", "space_group": "Pmmm", "property": "orbital make-up of the electronic states", "method": {"name": "r²SCAN, with Löwdin's projections of the states", "program": "our DFT code", "known_error": "In our tests on 61 crystals, our DFT code and VASP agreed within 0.05 eV on a centre and 1 point on a share nine times in ten, but another choice of orbitals often changes a share by 10 to 60% of itself, and typically moves a centre by 0.1 eV, or by 0.3 for an early metal's d and 0.7 for a metal's p."}, "notes": ["Our DFT code projects the states on free atoms' orbitals, made orthogonal by Löwdin's method, and our own script averages over energy, so counts and shares are approximate.", "A shell's centre is the mean energy of the middle 80% of its filled states, over all its element's atoms, and its marks are the means around their 10% and 90% points. Its count includes its share of the bonds, so a formally empty shell has one too.", "In our tests against measurement (in arXiv:1505.05245 and arXiv:2007.11150), r²SCAN put the d states of Zn and Cd 1.6 to 3.2 eV too high.", "Energies are from the Fermi level, and states are counted down to −12 eV, or −17 for Ti 3d, Nb 4d and Zn 3d. A shell may have gaps between its marks, so its centre is a mean and needn't be a level. Weight in a distant band can pull a mark far out, and the centre too.", "Densities of states are of both spins, and are converged to about 5%, except beside narrow peaks and in dips. Those at the Fermi level are averaged over about 0.1 eV, so beside a steep edge they take in its tail.", "The rest of the states lies in shells that aren't named, such as most elements' outer s, or in no orbital, as between the atoms. Most metals' empty p shells aren't projected on, so their neighbours' counts and shares take in part of that weight.", "These states are calculated without spin–orbit coupling, which would split Au 5d."], "caution": "The crystal's structure or ground state is in some doubt; see the notes after the results.", "values": {"filled_shells": {"Ti 3d": {"electrons_per_atom": 2.9, "centre_eV": -1.57, "lower_mark_eV": -5.1, "upper_mark_eV": -0.3}, "Nb 4d": {"electrons_per_atom": 4.7, "centre_eV": -1.79, "lower_mark_eV": -5.7, "upper_mark_eV": -0.3}, "Au 5d": {"electrons_per_atom": 9.5, "centre_eV": -5.37, "lower_mark_eV": -6.4, "upper_mark_eV": -3.9}, "Zn 3d": {"electrons_per_atom": 9.9, "centre_eV": -7.28, "lower_mark_eV": -7.5, "upper_mark_eV": -6.6}}, "states_at_the_fermi_level_per_eV_per_atom": 0.71, "mean_states_per_eV_per_atom_in_ranges_from_the_fermi_level": {"−1.5 to 0 eV": 0.93, "−0.3 to 0 eV": 0.75, "0 to 0.3 eV": 0.72, "0 to 1.5 eV": 0.61}, "shares_at_the_fermi_level_percent": {"Nb 4d": 44, "Ti 3d": 32, "Au 5d": 6, "Zn 3d": 1, "the rest": 17}, "states_at_the_fermi_level_per_eV_per_atom_of_its_element": {"Ti 3d": 0.93, "Nb 4d": 1.26, "Au 5d": 0.16, "Zn 3d": 0.022}}, "structure": {"cell": {"a": 3.879, "b": 4.078, "c": 4.111}, "sites": [["Ti", "1a", 0, 0, 0], ["Nb", "1f", 0.5, 0.5, 0], ["Au", "1d", 0.5, 0, 0.5], ["Zn", "1g", 0, 0.5, 0.5]], "relaxed_in": "r²SCAN", "starting_structure": "a calculated one from the Alexandria database"}, "ground_state": {"method": "r²SCAN", "program": "our DFT code", "energy_above_hull_meV_per_atom": 85, "magnetic_order": "antiferromagnetic", "kind_of_order_is_decided_in_this_method": false}, "notes_on_the_results": {"notes": ["Within 1.5 eV of the Fermi level the density of states, per eV and atom and averaged over about 0.1 eV, is highest (1.09) at −0.70 eV. It stays above half of that from −1.93 to +0.88 eV, which reaches beyond those 1.5 eV. Within 1.5 eV of the Fermi level it is lowest (0.40) at +1.15 eV.", "The remaining notes are on the crystal's structure and ground state.", "The magnetic order is undecided, since the lowest states are too close to rank with confidence. Only some starts reach its moments, and DFT often gives such a metal moments that the real one lacks, so this one's may not be real."]}, "run_times": {"this_property": ["Our DFT code, r²SCAN single point with density of states (8 atoms, 441 k-points, 2,304-point k-mesh for the density of states, spin-polarised): 1.9 min on 16 vCPUs (Intel Xeon)."]}}